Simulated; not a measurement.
{"property": "adsorption energy", "adsorbate": "InMe3", "adsorbate_name": "trimethylindium", "adsorbate_formula": "C3H9In", "surface": "θ-TaN(0001), with a full layer of NH in the places of the next N", "series": ["Adsorption of the compounds MMe3 on θ-TaN(0001), with a full layer of NH in the places of the next N, changing the central atom M", "Adsorption of InMe3 on NHx-ended nitrides, changing the nitride"], "definition": "The energy of the slab with one adsorbate, less those of the relaxed clean slab and the free adsorbate, so that a negative one means binding. It has no zero-point, thermal or spin–orbit term.", "method": "Plane-wave PAW DFT, with a dipole correction and Gaussian smearing of 0.2 eV, extrapolated to none. r²SCAN+rVV10 relaxed the slabs at a cutoff of 570 eV with a shifted 2×2 mesh, and their energies are single points with a shifted 3×3 mesh. rev-vdW-DF2 and vdW-DF2 each relaxed the lowest structure and its references again, with no search of its own (so a looser form may be lower in it) and with the slab scaled to its own lattice, at 510 eV (570 for vdW-DF2). The free adsorbate is in a box, at Γ with 0.01 eV of smearing, relaxed from a conformer that the learned potential OrbMol chose. The DFT code's cutoffs are the middle of a smooth edge, and its single points have its search for lower electronic states. The slab's runs have no spin.", "slab": "The slab was cut from the bulk crystal, with 7 atomic layers, and Ta outermost on both sides. The lowest 3 are held at the bulk's places. Its cell has 48 Ta, 48 N and 12 H, and one adsorbate on one side, which is 1.12 per nm².", "search": "The learned potential PET-MAD with D3 and another learned potential proposed poses from 240 starts and 48 further moves. DFT took a few steps in 10 trials, and went on to relax 4. The search was for the whole molecule, and didn't look for its reactions, whose products may lie much lower. Starts were put in contact, so a barrier may lie between the gas and a structure here.", "known_errors": "This sort of face wasn't checked against measurements. On others r²SCAN+rVV10 mostly bound small adsorbates too strongly, with mean errors of 23% for atoms, radicals and CO on bare metals, 31% for other molecules there and 41% on bare conducting compounds. Against the RPA on its own structures, on Cu, Ru, Mo and TiN, r²SCAN+rVV10 bound molecules more strongly by 0.42 eV on average (44%, in 38 cases), and atoms and radicals by 0.45 eV (12%, in 17). rev-vdW-DF2 did so by 21% and 13%. In 70 random cases, two searches that were at least as thorough as this one differed by over 0.05 eV in five (by up to 1.2 eV, or about 50%), and in a sixth only one of them found a minimum with the molecule whole. So a lower structure is missed in a few per cent or more. In 25 cases, 1.3 to 2 times the area moved the energy by 0.02 eV on average (1%), and 0.19 at most. On ten metallic faces two more held layers moved CO's and O's energies by 0.06 eV on average (2%), and by 0.13 at most.", "notes": ["θ-TaN has the structure of WC, and isn't the usual hexagonal phase, ε. Barrier films are mostly cubic or amorphous. The full, ordered layer is an idealised ending."], "adsorption_energy_eV": {"r²SCAN+rVV10": -0.73, "rev-vdW-DF2": -0.56, "vdW-DF2": -0.58}, "agreement": "The 3 functionals agree on the sign. They span 0.17 eV, or 23% of r²SCAN+rVV10's value.", "log10_of_the_desorption_rate_per_s": {"about": "Only an estimate, which takes the binding energy for the barrier. Its prefactor of 1e16 per second is assumed, and could be off by two or three powers of ten. Each 0.1 eV of error in the energy is about another, and r²SCAN+rVV10 mostly binds too strongly, so the true rate is probably higher, and may lie outside the range. A reaction may come first.", "150 °C": {"r²SCAN+rVV10": 7, "range_over_the_functionals": [7, 9]}, "300 °C": {"r²SCAN+rVV10": 10, "range_over_the_functionals": [10, 11]}}, "in_r²SCAN+rVV10": {"geometry": {"about": "A bond here is a distance within 0.4 Å of the sum of two covalent radii, or 0.3 Å with H.", "binding": "No atom of it is within bonding distance of the surface, and it has no ordinary hydrogen bond.", "pair_that_comes_nearest_to_a_bond_ang": {"adsorbate In to surface Ta": 4.0}, "height_of_its_lowest_In_over_the_outermost_N_ang": 2.81, "largest_move_in_the_slab_but_for_H_ang": {"Ta": 0.04}, "shortest_distance_to_its_periodic_images_ang": 5.51}, "parts_of_the_energy_eV": {"straining_the_slab": 0.1, "straining_the_adsorbate": 0.1, "between_its_periodic_images_without_the_slab": 0.0, "joining_the_two_in_those_shapes": -0.93}, "rVV10's_term_within_the_whole_eV": -0.47, "bader_charges_e": {"net_on_the_adsorbate's_atoms": -0.01}, "dipole_of_the_free_adsorbate_debye": 0.01, "work_function_clean_and_covered_eV": [2.97, 3.44], "d_band_centre_of_the_clean_site_from_the_fermi_level_eV": {"Ta": 2.13}, "other_relaxed_structures": [{"binding": "No atom of it is within bonding distance of the surface, and it has no ordinary hydrogen bond.", "energy_from_the_same_zero_eV": -0.7}], "structure": {"about": "In Å, from the slab's nearest atom, with z along the outward normal.", "cell_ang": [[10.15, 0.0, 0.0], [-5.075, 8.79, 0.0], [0.0, 0.0, 32.0]], "adsorbate": ["In 1.71 2.96 1.82", "C 0.65 4.83 2.14", "H 0.56 4.99 3.21", "H -0.36 4.80 1.72", "H 1.18 5.68 1.71", "C 3.86 2.94 2.14", "H 4.34 3.83 1.72", "H 4.33 2.05 1.71", "H 4.04 2.94 3.22", "C 0.62 1.10 2.13", "H 0.53 0.95 3.21", "H -0.38 1.14 1.71", "H 1.16 0.24 1.72"], "nearest_atoms_of_the_slab": ["H 0.00 0.00 0.00", "H 5.12 2.96 0.00", "H 0.00 5.92 0.00", "H -0.21 2.96 0.01", "H 2.67 4.62 0.01", "H 2.67 1.29 0.01", "H 2.56 7.37 0.01", "H 5.10 0.01 0.01", "H -2.54 1.49 0.01", "H 2.56 -1.45 0.01", "H 5.10 5.90 0.01", "H -2.54 4.42 0.01", "N 5.11 2.95 -1.01", "N 0.00 5.90 -1.01", "N 0.00 0.01 -1.01", "N -0.01 2.95 -0.98", "N 2.56 4.44 -0.98", "N 2.56 1.46 -0.98", "N 2.55 7.35 -1.00", "N -2.52 1.49 -1.00", "N 5.09 0.02 -1.00", "N 5.09 5.88 -1.00", "N 2.55 -1.44 -1.00", "N -2.52 4.42 -1.00"]}}, "as_the_other_functionals_relaxed_it": {"rev-vdW-DF2": {"lattice_longer_by_percent": 0.3, "distance_from_its_In_to_H_ang": 2.75}, "vdW-DF2": {"lattice_longer_by_percent": 2.7, "distance_from_its_In_to_H_ang": 2.93}}, "orbital_levels_from_the_vacuum_eV": {"about": "An empty level within 1.2 eV of the vacuum is left out.", "r²SCAN+rVV10": {"free_adsorbate": {"highest_filled": -6.04, "lowest_empty": -1.29}}}, "runs_below": "They are those on the slab with its adsorbate, and any that ran out of memory. The references' had like inputs, and are left out with their warnings. The first steps were stopped after six on purpose, which the DFT code can call a failure.", "run_times": ["relaxations with a learned potential, and not DFT (121 atoms): 40 s on one shared H100.", "search for poses with the learned potential PET-MAD-S 1.6.0 and D3 (121 atoms): 1,337 s on 16 vCPUs (AMD EPYC).", "r²SCAN+rVV10 first steps from several poses in the DFT code, 3 runs (121 atoms): 819 to 2,019 s each on 8 vCPUs (AMD EPYC).", "r²SCAN+rVV10 relaxation, 3 runs (121 atoms): 204 to 301 s each on 8 vCPUs (AMD EPYC).", "run in the DFT code that needed more memory, 2 runs: 1,282 to 1,596 s each on 8 vCPUs (AMD EPYC).", "r²SCAN+rVV10 single point (121 atoms): 634 s on 16 vCPUs (AMD EPYC).", "r²SCAN+rVV10 single point, 3 runs (121 atoms): 1,159 to 1,424 s each on 8 vCPUs (AMD EPYC).", "rev-vdW-DF2 relaxation (121 atoms): 810 s on 8 vCPUs (AMD EPYC).", "rev-vdW-DF2 single point (121 atoms): 300 s on 8 vCPUs (AMD EPYC).", "vdW-DF2 relaxation (121 atoms): 1,232 s on 8 vCPUs (AMD EPYC).", "vdW-DF2 single point (121 atoms): 348 s on 8 vCPUs (AMD EPYC)."]}